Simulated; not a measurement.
{"formula": "VCrPt6", "space_group": "P-6m2", "property": "Bader charges", "method": {"name": "r²SCAN, with Bader's analysis of the density", "program": "our DFT code", "known_error": "In our tests on over 100 crystals, our DFT code's and VASP's mean charges of an element differed by 0.01 e in the median, and by about 0.3 e at most, in perchlorates, where our DFT code's match a calculation with all the electrons."}, "notes": ["A Bader charge is not an oxidation state: in a salt it's usually smaller, and in an alloy it also counts how the atoms share the space.", "Our own script averages the atoms' charges, and gives any maximum of the density on a bond between two like atoms of a non-metal or metalloid to those atoms.", "Electrons between the atoms, as in an electride, count as an atom's unless the density has a maximum there.", "The values leave out spin–orbit coupling.", "The remaining notes are on the crystal's structure and ground state.", "r²SCAN puts the magnetic metals Cr, Fe and Co too low in energy beside many of their compounds, so one that has been made can seem unstable, most of all where that element is among its competing phases.", "r²SCAN can give a metal moments that are too large, or that the real one lacks, and can choose the wrong order."], "caution": "The crystal's structure or ground state is in some doubt; see the notes after the results.", "values": {"mean_charges_e": {"V": 1.43, "Cr": 1.18, "Pt": -0.44}, "mean_basin_volumes_Å3": {"V": 9.1, "Cr": 9.4, "Pt": 16.7}}, "structure": {"cell": {"a": 5.495, "c": 4.538}, "sites": [["V", "1a", 0, 0, 0], ["Cr", "1d", "1/3", "2/3", 0.5], ["Pt", "3j", 0.4989, 0.5011, 0], ["Pt", "3k", 0.8353, 0.1647, 0.5]], "relaxed_in": "r²SCAN", "starting_structure": "a calculated one from the Open Quantum Materials Database"}, "ground_state": {"method": "r²SCAN", "program": "our DFT code", "energy_above_hull_meV_per_atom": 67, "magnetic_order": "ferrimagnetic", "kind_of_order_is_decided_in_this_method": false}, "notes_on_the_results": {"notes": ["The remaining notes are on the crystal's structure and ground state.", "The crystal lies 67 meV per atom above another structure of this formula, one from Alexandria in space group P4/mmm.", "The magnetic order is undecided, since the lowest states are too close to rank with confidence.", "In its magnetic order, a distortion shifts atoms by up to 0.01 Å, which is averaged out in the structure that is given."]}, "run_times": {"this_property": ["Our DFT code, r²SCAN single point with Bader charges (16 atoms, 486 k-points, spin-polarised): 75 s on 16 vCPUs (AMD EPYC)."]}}